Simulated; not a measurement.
{"property": "capture of carriers at a defect's level", "host": "bixbyite In₂O₃", "formula": "In2O3", "space_group": "Ia-3", "defect": "Mg on a site of In next to Sn on a site of In", "symbol": "Mg_In–Sn_In", "level": "(+1/0)", "lies_on": "site 1 of In's 2 kinds (6 O at a mean 2.18 Å in the crystal) and site 2 of In's 2 kinds (6 O at a mean 2.19 Å in the crystal)", "series": ["Capture at the levels of Mg_In–Sn_In in bixbyite In₂O₃", "Capture at the (+1/0) level of Mg_In in bixbyite In₂O₃, alone and with a neighbouring defect", "Capture at the (+1/0) level of Sn_In in bixbyite In₂O₃, alone and with a neighbouring defect"], "method": "Every value is calculated by DFT, and not measured, in our plane-wave PAW DFT code. Each is under its method's name: the screened hybrid HSE06; DD-r²SCAN, which is r²SCAN with a share of 1/ε∞ = 0.232 of unscreened exact exchange; the middle-range hybrid HISS; or plain r²SCAN, whose gap is too narrow. The cell has 160 sites, on r²SCAN's lattice, with one mean-value k-point and smooth cutoffs centred on 510 eV (HSE06 and HISS) and 540 eV (DD-r²SCAN and r²SCAN). Each charge's start came from a search of many sites, shapes and spins in r²SCAN and HSE06, on an earlier build. HSE06 relaxed those starts. To find two states that a downhill path joins, one charge's structure is then given the other charge and relaxed. Each method relaxed both states at those spins, and followed each along the line through the minima, with closed shells kept unpolarised. Lower electronic states were searched for at both minima's structures, and not at the other points. The points take a looser SCF tolerance than the default, which moved a test's energy by under 0.2 meV. Where the carrier leaves its orbital on the defect, the difference of the two curves is extended as a straight line. Levels have Kumagai and Oba's correction (Phys. Rev. B 89, 195205), and count from that method's own band edges. The ions beyond the cell are added, as a second vibration that a point charge displaces, to the relaxation energies, Huang–Rhys factors, light, barriers and cross-sections. Cross-sections follow Alkauskas, Yan and Van de Walle (Phys. Rev. B 90, 075202), on each method's anharmonic curves. All take HSE06's electron–phonon coupling with the bands within 26 meV of the edge, uncorrected for the cell's charge, and a point charge's Sommerfeld factor at HSE06's harmonic mean mass. That analysis is by our own code. There is no spin–orbit coupling, dispersion term, vibrational entropy or narrowing of the gap by vibrations.", "lab_check": {"result": "This kind missed most of the marks that were set before it was compared with measurements. Only its levels passed. The figures are HSE06's, mostly for Si, Ge and GaN, and no gate oxide or silicon nitride was checked.", "levels": "Passed in HSE06 and DD-r²SCAN, and missed in the other two. 55 of 57 were found, and missed by 0.13 eV on average (10% of the gap), and by up to 0.67. DD-r²SCAN's missed by 0.13, HISS's by 0.18 and r²SCAN's by 0.28. Differences within a host missed by 0.14 eV, which is 90% of their mean size, though those over 0.2 eV had the right sign in 93% of pairs. The only three in oxides (Ga₂O₃ and ZnO) were all about 0.4 eV too shallow (34 to 71% of their depth). HSE06's gaps of GaN and AlN are 8% too narrow, and the other hybrids' 5 to 16% too wide. Oxides' gaps may be further off.", "relaxation_energies": "Missed. 20 were too large by 0.17 eV on average (53% of the measured mean), as an offset and not a factor, and the other hybrids' were larger still. In GaN about 0.07 eV of that comes from how the measured ones are defined. Changes within a host were good to 28%, and those over 0.1 eV had the right sign in 96% of pairs. Ten phonon energies were 37% too low, largely as they leave out the ions beyond the cell.", "light": "Missed. All 16 energies were too low, by 0.45 eV on average (17%; DD-r²SCAN's missed by 12% and HISS's by 11%) and by up to 1.3 in ZnO, though changes over 0.2 eV within a host all had the right sign. Ten widths in GaN were within 11% on average, but their order was unreliable.", "cross_sections": "Missed badly. 30 of 44 got a value. The 16 that release under three times their relaxation energy were off by a median factor of 10, and by up to 10⁵. The other 14 were off by a median factor of about 6,000, and by up to 10¹⁰ or more, nearly all too low, as were all 7 at attractive centres.", "barriers": "Missed. The cross-sections' own had a value for only 11, which missed by 0.02 eV on average, or as much as their size. Of the 16 classical barriers on the curves, 8 were under 0.1 eV, and the rest were 0.12 to 2.3 eV. So a high barrier or a small cross-section here doesn't show that the real capture is slow."}, "known_error": "A random sample, of 69 levels of 25 defects, was repeated in HSE06 in a cell about twice as large, at one k-point. In gaps over 2 eV the levels moved by 0.3% of the gap on average, the relaxation energies by 1.5% of their mean and the barriers by 5% of theirs. In narrower gaps those were 1.3%, 7% and 27%, the last mostly in a few cases. Cross-sections typically moved under twofold, but at worst by over 10⁵ (in Ge). By the later, fuller set of those repeats, about one in nine distances between the minima, and one in seven Huang–Rhys factors, moved by 10% or more. Searching 26 crossings in all coordinates changed their barriers by about 20% of their mean, and lowered 5 by over 0.1 eV. In a small cell, VASP's HSE06 repeated 172 sums of the two relaxation energies to 0.3% of their mean in the wider gaps, and to 0.5% in the narrower. In one more it ended in another electronic state, and was 55% higher. A barrier that rests on an extended curve is rough. Searching 61 defects again, with three times the random moves, found a lower state at 7 of their 183 stable charges (4%).", "definitions": "Q is the mass-weighted distance along the straight line from the higher charge's minimum (x = 0) to the lower's (x = 1). A charge's relaxation energy is its energy at the other's structure above its own minimum. Its phonon energy is from the cell's curvature along Q about that minimum, and its Huang–Rhys factor counts the phonons in its relaxation. A barrier on the curves is the least classical energy at which the two states meet, with the carrier at its band's edge. Tunnelling or a crossing off the line can make a real activation energy far lower, and a repulsive centre's field adds to it. Marcus's is (released − λ)²/4λ, for the mean relaxation energy λ, where the two are within twofold. A capture is inverted if it releases more than the final charge's relaxation energy. Light's energies are vertical ones, between the level and that band's edge. They're given where they lie in the gap and both charges keep the carrier on the defect, and don't show that it glows. A width is at half height, for a Gaussian. It takes one vibration along the line for all those in the cell, and so is narrower than they would give wherever soft and stiff ones both take part. A cross-section is for direct capture by many phonons alone, into one final structure, and is the coefficient over √(3kT/m), with the density-of-states mass. It leaves out capture through excited or hydrogen-like states, other vibrations, Auger capture and light, so a real one can be far larger. The carrier is taken to be in its band, though many oxides trap holes by themselves. A host's atom between the sites, with an empty site beside it, has sometimes just swung aside by about 1 Å, with its bonds whole. A small v is a vacancy.", "notes_with_values_in_HSE06_unless_they_name_another_method": ["In this host HSE06 traps a hole with no defect, about 0.12 eV from its band's edge. So a defect binds one only by as much as its level is deeper than that.", "Some of these results are doubtful; see the notes after them."], "band_gap_eV": {"HSE06": 2.6, "DD-r²SCAN": 3.52, "HISS": 3.55, "r²SCAN": 1.67}, "level_above_valence_band_eV": {"HSE06": 0.52, "DD-r²SCAN": 1.04, "HISS": 0.99, "r²SCAN": -0.02}, "distance_between_the_minima_u½Å": {"HSE06": 2.86, "DD-r²SCAN": 3.07, "HISS": 3.25, "r²SCAN": 1.86}, "longest_move_of_an_atom_Å": {"HSE06": 0.3, "DD-r²SCAN": 0.3, "HISS": 0.31, "r²SCAN": 0.16}, "part_of_each_relaxation_energy_from_ions_beyond_the_cell_eV": 0.22, "states": [{"charge": 1, "net_spin_μB": 1, "structure_in_HSE06": "One Mg lies on a 6-fold site of In, with 6 O at 2.09 to 2.24 Å. One Sn lies on a 6-fold site of In, with 6 O at 2.06 to 2.10 Å. Those two atoms are 3.26 Å apart.", "relaxation_is_a_rough_one_from_an_extended_curve_in": "HSE06, DD-r²SCAN and r²SCAN", "relaxation_energy_eV": {"HSE06": 0.83, "DD-r²SCAN": 1.05, "HISS": 1.16, "r²SCAN": 0.56}, "phonon_energy_meV": {"HSE06": 28, "DD-r²SCAN": 29, "HISS": 29, "r²SCAN": 20}, "Huang_Rhys_factor": {"HSE06": 25.0, "DD-r²SCAN": 32.0, "HISS": 35.0, "r²SCAN": 20.0}}, {"charge": 0, "net_spin_μB": 0, "structure_in_HSE06": "One Mg lies on a 6-fold site of In, with 6 O at 2.08 to 2.32 Å. One Sn lies on a 6-fold site of In, with 6 O at 2.06 to 2.11 Å. Those two atoms are 3.37 Å apart.", "relaxation_energy_eV": {"HSE06": 1.35, "DD-r²SCAN": 1.46, "HISS": 1.58, "r²SCAN": 0.77}, "phonon_energy_meV": {"HSE06": 38, "DD-r²SCAN": 37, "HISS": 37, "r²SCAN": 38}, "Huang_Rhys_factor": {"HSE06": 33.0, "DD-r²SCAN": 36.0, "HISS": 40.0, "r²SCAN": 18.0}}], "electron_capture": {"reaction": "Mg_In–Sn_In(+1) + e⁻ → Mg_In–Sn_In(0)", "centre": "attractive", "energy_released_eV": {"HSE06": 2.08, "DD-r²SCAN": 2.48, "HISS": 2.55, "r²SCAN": 1.69}, "barrier_on_the_curves_eV": {"HSE06": 0.08}, "Marcus's_barrier_eV": {"HSE06": 0.23, "DD-r²SCAN": 0.29, "HISS": 0.26, "r²SCAN": 0.39}, "emitted_light_eV": {"HSE06": 0.73, "DD-r²SCAN": 1.01, "HISS": 0.98, "r²SCAN": 0.92}, "its_width_at_0_K_eV": {"HSE06": 0.55, "DD-r²SCAN": 0.55, "HISS": 0.56, "r²SCAN": 0.52}, "doubts_on_the_cross_section": "An attractive centre often captures much faster through its hydrogen-like states.", "direct_multiphonon_cross_section_at_300_K_cm²": {"HSE06": 6.1e-16, "DD-r²SCAN": 9e-17, "HISS": 1.3e-16, "r²SCAN": 2.5e-16}, "its_range_among_the_hybrids_in_decades": 0.8, "in_HSE06": {"coupling_eV_per_u½Å": 0.044, "coupling_taken_at": "Mg_In–Sn_In(+1)", "Sommerfeld_factor_at_300_K": 7.3, "coefficient_at_300_K_cm³_per_s": 1.5e-08, "cross_section_cm²": {"150 K": 4e-16, "450 K": 7.7e-16}, "its_activation_energy_near_300_K_eV": 0.02}}, "hole_capture": {"reaction": "Mg_In–Sn_In(0) + h⁺ → Mg_In–Sn_In(+1)", "centre": "neutral", "energy_released_eV": {"HSE06": 0.52, "DD-r²SCAN": 1.04, "HISS": 0.99, "r²SCAN": -0.02}, "barrier_rests_on_an_extended_curve_in": "HSE06, DD-r²SCAN, HISS and r²SCAN", "barrier_on_the_curves_eV": {"HSE06": 0.04, "DD-r²SCAN": 0.0, "HISS": 0.02}, "Marcus's_barrier_eV": {"HSE06": 0.07, "DD-r²SCAN": 0.01, "HISS": 0.03, "r²SCAN": 0.18}, "absorbed_light_that_frees_the_carrier_eV": {"HSE06": 1.88, "DD-r²SCAN": 2.51, "HISS": 2.57, "r²SCAN": 0.75}, "doubts_on_the_cross_section": "A value over 8.5e-15 cm² passes what s-wave scattering allows at 300 K, so it only shows that the capture is very fast.", "direct_multiphonon_cross_section_at_300_K_cm²": {"HSE06": 2.1e-15, "DD-r²SCAN": 9e-15, "HISS": 4.7e-15, "r²SCAN": 5.7e-18}, "its_range_among_the_hybrids_in_decades": 0.6, "in_HSE06": {"coupling_eV_per_u½Å": 0.012, "coupling_taken_at": "Mg_In–Sn_In(+1)", "Sommerfeld_factor_at_300_K": 1.0, "coefficient_at_300_K_cm³_per_s": 1.1e-08, "cross_section_cm²": {"150 K": 2.3e-15, "450 K": 2e-15}, "its_activation_energy_near_300_K_eV": 0.0}}, "agreement_between_methods": {"the_level_lies": {"in the gap's lower half": "HSE06, DD-r²SCAN and HISS", "outside the gap": "r²SCAN"}, "the_lower_barrier_on_the_curves_is": {"neither, within 0.05 eV or both too high": "HSE06 and r²SCAN", "the hole's": "DD-r²SCAN and HISS"}, "the_electron's_capture_is": {"inverted": "HSE06, DD-r²SCAN, HISS and r²SCAN"}, "the_hole's_capture_is": {"not inverted": "HSE06, DD-r²SCAN, HISS and r²SCAN"}, "range_of_λ_among_the_hybrids_as_percent_of_its_mean": 23}, "atoms_in_HSE06": {"orbital_that_takes_the_carrier": "By Löwdin's projections at x = 0.5 and one k-point, which can make like atoms differ, it has 55% on O3 (mostly p) and 15% on O6 (mostly p), and 4% on the half of the atoms that is furthest from the defect.", "bonds_and_near_distances_that_change_most_Å_from_+1_to_0": ["In2–O3 2.605 → 2.195", "O3–O6 2.54 → 2.92", "In3–O3 2.292 → 2.162", "O2–Mg1 2.147 → 2.275", "In4–O3 2.288 → 2.180", "In1–O6 2.252 → 2.170", "O1–Mg1 2.245 → 2.320"], "columns": "atom | place at x = 0, in Å from the defect's middle | move to x = 1, in Å | moments at x = 0 and 1, in μB | Bader charges likewise", "nearest_atoms": ["Mg1 | -1.04 -0.03 1.25 | -0.12 0.03 0.06 | 0.00 0.00 | 1.76 1.76", "Sn1 | 1.04 0.03 -1.25 | -0.01 -0.01 0.01 | 0.00 0.00 | 2.55 2.55", "O1 | -0.29 1.33 -0.38 | -0.01 0.01 -0.01 | 0.00 0.00 | -1.36 -1.36", "O2 | 0.15 -1.33 0.04 | 0.01 0.00 0.00 | 0.00 0.00 | -1.37 -1.36", "O3 | -2.74 0.81 2.13 | 0.07 0.16 0.24 | 0.72 0.00 | -0.93 -1.38", "O4 | 2.37 0.91 0.10 | 0.00 0.00 -0.01 | 0.00 0.00 | -1.32 -1.32", "O5 | -0.25 -0.87 -2.63 | 0.00 -0.01 -0.01 | 0.00 0.00 | -1.32 -1.32", "O6 | -2.66 -0.89 0.24 | 0.02 -0.05 -0.07 | 0.15 0.00 | -1.30 -1.38", "O7 | 2.41 -1.28 -2.15 | 0.00 0.00 0.00 | 0.00 0.00 | -1.32 -1.32", "O8 | 1.95 1.38 -2.57 | -0.01 -0.01 0.00 | 0.00 0.00 | -1.32 -1.32", "O9 | -0.02 1.42 2.44 | 0.08 -0.01 -0.02 | 0.03 0.00 | -1.35 -1.37", "O10 | -0.36 -1.33 2.80 | -0.02 -0.01 -0.01 | 0.00 0.00 | -1.37 -1.37", "In1 | -1.48 -2.14 -1.21 | -0.01 -0.01 0.00 | 0.01 0.00 | 1.97 1.97", "In2 | -1.41 2.25 3.84 | -0.07 -0.07 -0.08 | 0.01 0.00 | 1.95 1.97", "In3 | -4.06 -0.01 3.81 | 0.06 0.03 -0.03 | 0.00 0.00 | 1.98 1.97", "In4 | -4.08 2.58 1.57 | 0.08 -0.05 0.05 | 0.00 0.00 | 1.98 1.97", "O11 | -2.62 3.63 2.81 | 0.01 0.12 0.02 | 0.03 0.00 | -1.29 -1.31"]}, "curves_in_HSE06": {"columns": "x | Q in u½Å | the cell's energy in eV above its own minimum, of Mg_In–Sn_In(+1) | of Mg_In–Sn_In(0). Brackets mark a point that the curve leaves out, as one charge's electrons are changing their state there or before it, and a dash one that wasn't obtained.", "points": ["-1.72 | -4.91 | 2.619 | –", "-1.28 | -3.67 | 1.413 | (4.858)", "-0.86 | -2.46 | 0.612 | 3.507", "-0.44 | -1.27 | 0.158 | 2.218", "0.00 | 0.00 | 0.000 | 1.131", "0.25 | 0.72 | 0.045 | 0.664", "0.50 | 1.43 | 0.170 | 0.310", "0.75 | 2.15 | 0.344 | 0.082", "1.00 | 2.86 | (0.512) | 0.000", "1.33 | 3.81 | (0.730) | 0.171", "1.61 | 4.60 | – | 0.640", "1.87 | 5.34 | – | 1.449", "2.11 | 6.03 | – | 2.661"]}, "host_crystal": {"primitive_cell_Å": ["5.0785 5.0785 5.0785", "5.0785 -5.0785 -5.0785", "-5.0785 5.0785 -5.0785"], "supercell_matrix": [[-1, 1, 0], [-1, -1, -2], [-1, -2, -1]], "nearest_image_Å": 14.4, "means_over_directions_in_r²SCAN": {"optical_permittivity": 4.31, "static_permittivity": 10.5, "mean_longitudinal_optical_phonon_meV": 70}, "masses_of_one_band_and_valley_in_HSE06": {"electron": {"density_of_states": 0.22, "harmonic_mean": 0.22}, "hole": {"density_of_states": 5.0, "harmonic_mean": 4.4}}}, "notes_on_the_results": {"notes_with_values_in_HSE06_unless_they_name_another_method": ["In HISS the carrier changes its orbital on the defect between the minima. The curves keep to one orbital, so barriers beyond that change are less sure.", "In r²SCAN the level lies outside the gap, so one of the two charges would give up its carrier to a band.", "With no defect, this host traps two holes in HSE06 as an O–O bond, and this level is little deeper than that, if at all. "]}, "run_times": ["HSE06 relaxation and search for lower electronic states in our DFT code, 3 runs (160 atoms): 23 to 42 s each on one H100.", "HSE06 in our DFT code: both charges' relaxations, the points of both curves, and the searches for lower electronic states (160 atoms): 236 s on one H100.", "HSE06 relaxation of the perfect supercell, and band edges in the primitive cell, in our DFT code (160 atoms): 18 s on one H200.", "HSE06 electron–phonon couplings with the band edges in our DFT code (160 atoms): 266 s on one H100.", "DD-r²SCAN in our DFT code: both charges' relaxations, the points of both curves, and the searches for lower electronic states (160 atoms): 317 s on one H100.", "DD-r²SCAN relaxation of the perfect supercell, and band edges in the primitive cell, in our DFT code (160 atoms): 17 s on one H100.", "HISS in our DFT code: both charges' relaxations, the points of both curves, and the searches for lower electronic states (160 atoms): 306 s on one H100.", "HISS relaxation of the perfect supercell, and band edges in the primitive cell, in our DFT code (160 atoms): 38 s on one H200.", "r²SCAN in our DFT code: both charges' relaxations, the points of both curves, and the searches for lower electronic states (160 atoms): 924 s on 32 vCPUs (Intel Xeon 6975P-C).", "r²SCAN relaxation of the perfect supercell, and band edges in the primitive cell, in our DFT code (160 atoms): 28 s on 32 vCPUs (AMD EPYC)."]}